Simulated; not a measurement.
{"formula": "Sc2Hf3ZrN6", "space_group": "C2/m", "property": "optical response and colour of a metal", "method": {"name": "r²SCAN", "program": "dft", "known_error": "In our tests on 21 metals, its reflectance near 633 nm missed the measured one by 4 percentage points in the median, but by 19 to 28 in copper, TiN and AuAl₂, and in an earlier test by 38 in VN."}, "notes": ["The spectrum is that of independent particles, without local fields or spin–orbit coupling. The free electrons' damping isn't calculated, but taken as 0.1 eV. The transitions between bands are smeared by 0.1 eV, and their lifetimes, which would smooth peaks and dips, are left out.", "A reflectance is a flat surface's at normal incidence, and the colour is that of its mirror reflection in daylight. They and ε are means over polarisations. The film is free-standing and has that mean ε, and the sunlight is AM1.5G. The sphere is far smaller than the wavelength, and a value for a range is a mean over photon energy. The dip is the lowest clear local minimum from 390 to 750 nm, and its place is only rough.", "The lowest plasmon is taken as the first energy at which ε₁ rises through zero with an ε₂ under 2, or under 5 if that zero is sharp. The strongest peak of energy loss can lie far higher."], "values": {"unscreened_plasma_energy_of_free_electrons_eV": 6.7, "least_unscreened_plasma_energy_over_polarisations_eV": 6.18, "polarisation_of_plasmon_and_onset": "in the direction in which the crystal conducts best", "lowest_plasmon_eV": 2.78, "interband_onset_eV": null, "width_of_clear_window_above_plasmon_eV": 0.22, "reflectance_percent": {"450 nm": 33, "550 nm": 89, "633 nm": 92, "650 nm": 93}, "permittivity_at_633_nm": {"ε1": -9.5, "ε2": 1.3}, "dip_in_reflectance": {"wavelength_nm": 430, "reflectance_percent": 5}, "interband_ε2": {"0.5 eV": 78, "0.75 eV": 24, "1 eV": 7.9, "1.25 eV": 3.5, "1.5 eV": 1.8, "2 eV": 0.68, "3 eV": 1.2, "5 eV": 4.5}, "plasmonic_quality_−ε1/ε2_at_633_nm": 7.2, "colour_CIELAB": {"L*": 95, "a*": -14, "b*": 43, "C*": 45}, "sunlight_absorbed_by_an_opaque_piece_percent": 18, "daylight_through_a_10_nm_film_percent": 80, "width_of_hyperbolic_range_eV": 0.0, "absorption_of_a_small_sphere_in_water_um2_per_um3": {"400 to 700 nm": 58, "700 to 1350 nm": 1.3}, "mean_interband_ε2_from_800_to_2500_nm": 18}, "structure": {"cell": {"a": 5.541, "b": 9.604, "c": 5.54, "beta": 109.48}, "sites": [["Sc", "4g", 0, 0.1672, 0], ["Hf", "2c", 0, 0, 0.5], ["Hf", "4h", 0, 0.3316, 0.5], ["Zr", "2b", 0, 0.5, 0], ["N", "4i", 0.2494, 0, 0.2568], ["N", "8j", 0.247, 0.1683, 0.7456]], "relaxed_in": "r²SCAN", "starting_structure": "a calculated one from the Alexandria database"}, "ground_state": {"method": "r²SCAN", "program": "dft", "energy_above_hull_meV_per_atom": 13, "magnetic_order": "none"}, "notes_on_the_results": {"notes": ["The free electrons' plasma energy is 6.70 eV (7.4 at 37° from c, 6.5 along b and 6.2 at 17° from a). The plasmon is given for light polarised in the direction in which the crystal conducts best. With the transitions between bands, the lowest plasmon lies at 2.78 eV, where that polarisation's ε₁ rises through zero and ε₂, with the free electrons' part, is 0.55.", "For light polarised in the direction in which the crystal conducts best, the ε₂ of the transitions between bands is already over 1 at 0.3 eV, the lowest energy that is looked at, so no onset is given. But it falls under 1 higher up. Counting only energies below 5 eV, it stays there longest from 1.13 eV, and that stretch ends at 3.00 eV. It stays under 1 from the plasmon up to 3.00 eV, which is a clear window of 0.22 eV.", "At 633 nm, depending on the polarisation, the reflectance runs from 91 to 94%, a contrast of 3 points.", "Between 0.5 and 5 eV, a small sphere of it in water absorbs with its most prominent peak at 2.41 eV, where its cross-section for each volume is 358 μm² per μm³ and ε is −3.3 + 0.54i for the polarisation that absorbs most. The sphere's plasmon needs ε₁ near −3.5 and a small ε₂."]}, "run_times": {"this_property": ["r²SCAN single point with independent-particle optics (12 atoms, 8×8×8 k-mesh, 150 bands, k·p interpolation between the k-points): 1.8 min on 16 vCPUs (AMD EPYC)."]}}